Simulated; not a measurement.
{"formula": "CdSiP2", "space_group": "I-42d", "property": "relaxed structure and ground state", "method": {"name": "OFR2", "program": "VASP 6.6.1", "in_general": "The crystal is relaxed with density functional theory in VASP, a plane-wave PAW code, using OFR2, a meta-GGA functional that takes the density's Laplacian in place of the orbitals' kinetic energy, with spin. DFT starts from a learned potential's guess (PET-MAD or PET-OMat) where that lies near the starting structure, and from the starting structure too where the guess goes far. A few collinear magnetic orders are tried wherever a moment survives, and the relaxation keeps the starting symmetry unless such an order lowers it. All this is at 0 K, for perfectly ordered crystals, without zero-point energy, spin–orbit coupling, a Hubbard U or long-range dispersion forces. VASP gives the energies, forces and stresses, and our own optimiser moves the atoms and the cell, with the stress corrected for the finite cutoff. In our tests 14 of 17 magnets with up to four atoms gave a result, for 4 to 38 core-hours each, and most larger ones hadn't after three hours on 16 CPUs. Its stress missed its energy's slope by enough to move the volumes of elemental H, Mn and Fe by 4 to 5%, and its forces on Zr were noisy by up to 0.08 eV/Å. Two elements that it doesn't take here converged in it to energies that seem too low by over 0.1 eV per atom, and a compound could do the same.", "caveats": ["In our tests this functional took one or more elements, which it isn't run on, to energies that seem too low by over 0.1 eV per atom. A compound could do the same."]}, "structure": {"cell": {"a": 5.666, "c": 10.479}, "sites": [["Cd", "4a", 0, 0, 0], ["Si", "4b", 0, 0, 0.5], ["P", "8d", 0.2941, 0.25, 0.125]], "relaxed_in": "OFR2", "starting_structure": "a calculated one from the Open Quantum Materials Database", "before_relaxation": {"space_group": "I-42d", "cell": {"a": 5.714, "c": 10.494}, "sites": [["Cd", "4a", 0, 0, 0], ["Si", "4b", 0, 0, 0.5], ["P", "8d", 0.296, 0.25, 0.125]]}}, "values": {"volume_Å3_per_atom": 21.02, "density_g_per_cm3": 4.0, "formation_energy_eV_per_atom": -0.242, "band_gap_eV": 1.42, "least_direct_gap_eV": 1.42, "magnetic_order": "none"}, "notes_on_the_results": {"notes": ["Relaxed CdSiP₂: space group I-42d, 8 atoms in the primitive cell, 21.02 Å³ per atom, 4.00 g/cm³", "Neighbours: Cd has 4 P at 2.55 Å [CdP₄ tetrahedron, angles 105 to 118°]. Si has 4 P at 2.25 Å [SiP₄ tetrahedron]. P has 2 Si at 2.25 Å (118° apart) and 2 Cd at 2.55 Å. The shortest Cd–Cd distance is 3.86 Å, Cd–Si 3.86 Å and Si–Si 3.86 Å.", "Formation energy: −0.242 eV per atom, from hcp Cd (space group P6_3/mmc), Si (space group Fd-3m) and black P (space group Cmce; measured enthalpies usually start from red P or else from white P, which lies higher).", "Magnetism: no moments survive from a start with parallel spins.", "Band gap (OFR2): 1.42 eV, direct, at Γ."]}, "run_times": {"this_calculation": ["VASP, OFR2 single point, 2 runs (8 atoms): 51 s (32 k-points, spin-polarised, light settings) and 1.7 min (147 k-points) on 4 vCPUs (Intel Xeon).", "The learned potential PET-OMat, finite-difference Hessian to precondition DFT's relaxation (8 atoms): 7 s on 4 vCPUs (AMD EPYC).", "VASP, OFR2 relaxation (8 atoms, 32 k-points, 3 steps): 91 s on 4 vCPUs (Intel Xeon).", "VASP, OFR2 single point with band energies (8 atoms, 75 k-points, bands at 53 k-points): 2.2 min on 4 vCPUs (Intel Xeon).", "Together these used 26 vCPU-minutes."]}}